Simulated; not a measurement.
{"formula": "PtS2", "space_group": "R-3m", "property": "point defect", "of": {"defect": "F on S's site"}, "method": {"name": "r²SCAN+rVV10 supercell at one k-point, searched from several starting structures in PBEsol, corrected for its size, and set against HSE06's band edges", "program": "VASP 6.6.1, with our DFT code for the band edges and the permittivity, and pydefect 0.10.1 for the correction"}, "notes": ["Charges from +1 to −3 were calculated, in a supercell of 48 atoms whose images lie 10.2 Å apart. There, at one mean-value k-point, away from Γ, VASP relaxed 16 defect structures with PBEsol, and then, with r²SCAN+rVV10, the best at each charge that the defect held. A relaxation stops, often at its first step in the second functional, once it is predicted to gain under 4 meV more in the first or 8 meV in the second, and that gain is counted. One that runs out of steps may have up to 50 meV left. The size correction (after Kumagai and Oba) uses a static permittivity of 4.1 to 13.3 by axis.", "F₂ is taken as no richer than at 1000 K and 1 bar, and all else is at 0 K.", "The remaining notes are on the crystal's structure and ground state.", "The gap in r²SCAN+rVV10 is typically 20 to 30% too narrow, by our tests."], "caution": "Some of these results are doubtful; see the notes after them.", "values": {"host_band_gap_eV": 2.07, "stable_charges": [1, 0, -1], "transition_levels": [{"charges": "+1/0", "above_valence_band_eV": 1.15, "below_conduction_band_eV": 0.93}, {"charges": "0/-1", "above_valence_band_eV": 1.75, "below_conduction_band_eV": 0.32}], "formation_energy_with_fermi_level_at_valence_band_top_eV": {"+1": 0.15, "0": 1.29, "-1": 3.05, "-2": 5.22, "-3": 7.62}, "formation_energy_with_fermi_level_in_mid_gap_eV": 1.19, "growth_for_these_energies": {"favours_the_defect": "most", "chemical_potentials_from_elements_at_0_K_eV": {"F": -2.26, "S": -0.18}, "in_equilibrium_with": ["solid PtS from the Materials Project", "solid SF₆ from the Materials Project"]}, "unpaired_electrons": {"+1": 0, "0": 1, "-1": null}, "capture_of_a_carrier": {"charge_before": 0, "captures": "hole", "zero_phonon_line_eV": 1.15, "relaxation_energy_eV": 0.26, "mean_phonon_energy_meV": 28, "huang_rhys_factor": 9.3, "classical_barrier_to_nonradiative_capture_eV": 0.74, "emission_peak_if_radiative_eV": 0.88, "emission_width_at_300_K_eV": 0.29}}, "structure": {"cell": {"a": 3.523, "c": 18.561}, "sites": [["Pt", "3a", 0, 0, 0], ["S", "6c", 0, 0, 0.4005]], "relaxed_in": "r²SCAN+rVV10", "starting_structure": "a calculated one from the Alexandria database"}, "ground_state": {"method": "r²SCAN+rVV10", "program": "our DFT code", "energy_above_hull_meV_per_atom": 38, "magnetic_order": "none"}, "notes_on_the_results": {"notes": ["Aligned by the mean electrostatic potential, HSE06's valence-band top lies 0.30 eV below r²SCAN+rVV10's, and its conduction-band bottom 0.28 eV above r²SCAN+rVV10's, whose gap is 1.49 eV with the supercell's settings. These values leave out spin–orbit coupling, which widens the ground state's gap by 0.03 eV. Unless it is said below, a deep level stays put while those edges move, so its depth changes by that edge's shift.", "At a charge of +1, it has 3 Pt at 2.28 Å, where S had 3 Pt at 2.39 Å. At a charge of 0, with one unpaired electron and 67% of the atoms' spin on one Pt and one S, it has 3 Pt at 2.18 to 2.60 Å, where S had 3 Pt at 2.39 Å, and lies 0.3 Å off the site. At a charge of −1, it has 2 Pt at 2.11 to 2.43 Å, where S had 3 Pt at 2.39 Å (of which 1 Pt is now 2.69 Å away), and lies 0.3 Å off the site.", "At a charge of −3 it or the atoms near it can rearrange, but the best such structure that was found misses being stable by 0.42 eV where it comes nearest: it has 1 Pt at 2.04 Å, where S had 3 Pt at 2.39 Å (of which 2 Pt are now 2.98 Å away), and lies 1.0 Å off the site.", "At a charge of 0 the defect can capture a hole from the valence-band top, which frees 1.15 eV. The atoms then move, by 2.4 amu^½ Å in mass-weighted distance, and give 0.26 eV to phonons, so the emission peaks at 0.88 eV. By the forces that set off that motion, the phonons' mean energy is 28 meV, and so the Huang–Rhys factor is 9.3. That makes the band 0.20 eV wide at half its height in the cold, and 0.29 eV at 300 K. The two states' parabolas cross 0.74 eV up, which is the classical barrier to capture without light. Any error in HSE06's gap passes into these energies. Stiff modes rule the phonons' mean energy, so the Huang–Rhys factor is a lower bound. In our tests in GaN, this method's emission peaks were 0.15 to 0.9 eV too low.", "The spin isn't settled, since with two unpaired electrons the charge of −1 lies only about 0.11 eV higher than with none.", "The size correction reaches 1.8 eV, so the energy at a charge of −3 is less sure. Each charge's spin was chosen at a k-point that splits degenerate levels, and in PBEsol unless another came close there, so a higher one may be the true one. Only the nearest neighbours are listed, so longer bonds may be left out.", "The remaining notes are on the crystal's structure and ground state.", "The crystal lies 38 meV per atom above another structure of this formula, a measured one (COD 1541044) in space group P-3m1."], "on_the_method": {"known_error": "Twenty donors' levels were 0.15 eV from measured ones on average, but the seven deeper than 0.1 eV were 0.4 off and the worst 1.4; formation energies were 0.5 eV off for Schottky and Frenkel pairs, nearly all in halides, and a like calculation of neutral oxygen vacancies was 0.8 eV off."}}, "run_times": {"this_property": ["Our DFT code, r²SCAN single point, 2 runs (3 atoms): 3 s (196 k-points) and 5 s (578 k-points) on 4 vCPUs (AMD EPYC).", "Our DFT code, r²SCAN single point with band energies, 3 runs (3 atoms, 196 k-points): from 3 s (bands at 100 k-points) to 5 s (bands at 70 k-points) on 4 vCPUs (AMD EPYC), summing to 11 s.", "Our DFT code, HSE06 single point with band energies (3 atoms, 196 k-points, bands at 6 k-points): 31 s on 16 vCPUs (AMD EPYC).", "Our DFT code, r²SCAN single point with band energies (3 atoms, 256 k-points, bands at 4 k-points): 5 s on 4 vCPUs (AMD EPYC).", "Our DFT code, r²SCAN DFPT Γ-point phonons, permittivity and Born charges with their ground state (3 atoms, 256 k-points, further k-points of its own for the field's response): 29 s on 4 vCPUs (AMD EPYC).", "pydefect, finite-size charge corrections, 20 runs: 2 to 3 s each on 4 vCPUs (AMD EPYC), summing to 53 s.", "Its runs, timed or not, include those on the perfect crystal, and any on an element, but not those behind its hull of competing phases."]}}